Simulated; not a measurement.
{"series": "on AlN(10-10), with one NH₂ on each top Al and one H on each top N: first a precursor of Al binds at N–H and loses Me as CH₄; and in this step the radical NH₂ replaces the grafted group's Me, which leaves as a radical", "what_changes": "the rest of the precursor", "about": "These values are gathered from the members' own records, and the series may have further members that aren't given here. A pair of members is compared in the methods that have both. The methods disagree on it if two put it in opposite orders, each by more than any stated margin, and it's otherwise too close to tell if one is within that margin. Signs are counted likewise. A percentage is null where the mean size is within the margin. Agreement between methods doesn't show that they're right.", "quantities": [{"quantity": "the barrier from the lowest earlier minimum on the surface to the saddle, in eV", "methods_and_checks": ["Plane-wave PAW DFT on slabs in the DFT code, with no zero-point terms. A learned potential proposed the structures, r²SCAN+rVV10 converged them, and any other method is a single point on those. This sort of step hasn't been checked against measurements. Where 17 of our saddles' energies from the gas were set against experiments, mostly for small molecules on silicon and metals, r²SCAN+rVV10 was off by 0.38 eV on average (70% of their mean size), and too low in 16. On the same structures the error was 0.30 eV (55%) in rev-vdW-DF2, 0.28 eV (51%) in RPBE. RPBE has no dispersion term, so can put a state that dispersion binds, as it does a large adsorbed molecule, far too high. The methods' agreement is therefore also counted without it."], "members": [{"member": "AlMe₂(OiPr) monomer", "note": "Its radical was aimed by rule.", "r²SCAN+rVV10": 1.18, "HSE06-D3(BJ)": 1.27, "rev-vdW-DF2": 1.08, "RPBE": 1.21, "ωB97M-V": 1.3}, {"member": "AlMe₃ monomer", "note": "Its radical was aimed by rule.", "r²SCAN+rVV10": 0.94, "HSE06-D3(BJ)": 1.04, "rev-vdW-DF2": 0.83, "RPBE": 0.94, "ωB97M-V": 1.07}], "agreement": {"margin": 0.03, "all methods but RPBE": {"on_each_member's_sign": {"agree": 2, "disagree": 0}, "on_each_pair's_order": {"agree": 1, "disagree": 0}}, "all methods": {"on_each_member's_sign": {"agree": 2, "disagree": 0}, "on_each_pair's_order": {"agree": 1, "disagree": 0}}, "HSE06-D3(BJ) against r²SCAN+rVV10": {"on_each_member's_sign": {"agree": 2, "disagree": 0}, "on_each_pair's_order": {"agree": 1, "disagree": 0}, "mean_difference": 0.095, "mean_absolute_difference_as_percent_of_the_mean_size": 9.0, "mean_absolute_difference_in_changes_between_members_as_percent_of_their_mean_size": 4.2}, "rev-vdW-DF2 against r²SCAN+rVV10": {"on_each_member's_sign": {"agree": 2, "disagree": 0}, "on_each_pair's_order": {"agree": 1, "disagree": 0}, "mean_difference": -0.105, "mean_absolute_difference_as_percent_of_the_mean_size": 9.9, "mean_absolute_difference_in_changes_between_members_as_percent_of_their_mean_size": 4.2}, "ωB97M-V against r²SCAN+rVV10": {"on_each_member's_sign": {"agree": 2, "disagree": 0}, "on_each_pair's_order": {"agree": 1, "disagree": 0}, "mean_difference": 0.125, "mean_absolute_difference_as_percent_of_the_mean_size": 11.8, "mean_absolute_difference_in_changes_between_members_as_percent_of_their_mean_size": 4.2}, "RPBE against r²SCAN+rVV10": {"on_each_member's_sign": {"agree": 2, "disagree": 0}, "on_each_pair's_order": {"agree": 1, "disagree": 0}, "mean_difference": 0.015, "mean_absolute_difference_as_percent_of_the_mean_size": 1.4, "mean_absolute_difference_in_changes_between_members_as_percent_of_their_mean_size": 12.5}}}, {"quantity": "the largest rise on the whole way from the reactants to the products, any desorption included, in eV", "methods_and_checks": ["Plane-wave PAW DFT on slabs in the DFT code, with no zero-point terms. A learned potential proposed the structures, r²SCAN+rVV10 converged them, and any other method is a single point on those. This sort of step hasn't been checked against measurements. Where 17 of our saddles' energies from the gas were set against experiments, mostly for small molecules on silicon and metals, r²SCAN+rVV10 was off by 0.38 eV on average (70% of their mean size), and too low in 16. On the same structures the error was 0.30 eV (55%) in rev-vdW-DF2, 0.28 eV (51%) in RPBE. RPBE has no dispersion term, so can put a state that dispersion binds, as it does a large adsorbed molecule, far too high. The methods' agreement is therefore also counted without it."], "members": [{"member": "AlMe₂(OiPr) monomer", "note": "Its radical was aimed by rule.", "r²SCAN+rVV10": 1.18, "HSE06-D3(BJ)": 1.27, "rev-vdW-DF2": 1.08, "RPBE": 1.21, "ωB97M-V": 1.3}, {"member": "AlMe₃ monomer", "note": "Its radical was aimed by rule.", "r²SCAN+rVV10": 0.94, "HSE06-D3(BJ)": 1.04, "rev-vdW-DF2": 0.83, "RPBE": 0.94, "ωB97M-V": 1.07}], "agreement": {"margin": 0.03, "all methods but RPBE": {"on_each_member's_sign": {"agree": 2, "disagree": 0}, "on_each_pair's_order": {"agree": 1, "disagree": 0}}, "all methods": {"on_each_member's_sign": {"agree": 2, "disagree": 0}, "on_each_pair's_order": {"agree": 1, "disagree": 0}}, "HSE06-D3(BJ) against r²SCAN+rVV10": {"on_each_member's_sign": {"agree": 2, "disagree": 0}, "on_each_pair's_order": {"agree": 1, "disagree": 0}, "mean_difference": 0.095, "mean_absolute_difference_as_percent_of_the_mean_size": 9.0, "mean_absolute_difference_in_changes_between_members_as_percent_of_their_mean_size": 4.2}, "rev-vdW-DF2 against r²SCAN+rVV10": {"on_each_member's_sign": {"agree": 2, "disagree": 0}, "on_each_pair's_order": {"agree": 1, "disagree": 0}, "mean_difference": -0.105, "mean_absolute_difference_as_percent_of_the_mean_size": 9.9, "mean_absolute_difference_in_changes_between_members_as_percent_of_their_mean_size": 4.2}, "ωB97M-V against r²SCAN+rVV10": {"on_each_member's_sign": {"agree": 2, "disagree": 0}, "on_each_pair's_order": {"agree": 1, "disagree": 0}, "mean_difference": 0.125, "mean_absolute_difference_as_percent_of_the_mean_size": 11.8, "mean_absolute_difference_in_changes_between_members_as_percent_of_their_mean_size": 4.2}, "RPBE against r²SCAN+rVV10": {"on_each_member's_sign": {"agree": 2, "disagree": 0}, "on_each_pair's_order": {"agree": 1, "disagree": 0}, "mean_difference": 0.015, "mean_absolute_difference_as_percent_of_the_mean_size": 1.4, "mean_absolute_difference_in_changes_between_members_as_percent_of_their_mean_size": 12.5}}}, {"quantity": "the saddle's energy from the gas, in eV", "methods_and_checks": ["Plane-wave PAW DFT on slabs in the DFT code, with no zero-point terms. A learned potential proposed the structures, r²SCAN+rVV10 converged them, and any other method is a single point on those. This sort of step hasn't been checked against measurements. Where 17 of our saddles' energies from the gas were set against experiments, mostly for small molecules on silicon and metals, r²SCAN+rVV10 was off by 0.38 eV on average (70% of their mean size), and too low in 16. On the same structures the error was 0.30 eV (55%) in rev-vdW-DF2, 0.28 eV (51%) in RPBE. RPBE has no dispersion term, so can put a state that dispersion binds, as it does a large adsorbed molecule, far too high. The methods' agreement is therefore also counted without it."], "members": [{"member": "AlMe₂(OiPr) monomer", "note": "Its radical was aimed by rule.", "r²SCAN+rVV10": 0.77, "HSE06-D3(BJ)": 0.9, "rev-vdW-DF2": 0.66, "RPBE": 1.23, "ωB97M-V": 0.94}, {"member": "AlMe₃ monomer", "note": "Its radical was aimed by rule.", "r²SCAN+rVV10": 0.57, "HSE06-D3(BJ)": 0.69, "rev-vdW-DF2": 0.45, "RPBE": 0.95, "ωB97M-V": 0.74}], "agreement": {"margin": 0.03, "all methods but RPBE": {"on_each_member's_sign": {"agree": 2, "disagree": 0}, "on_each_pair's_order": {"agree": 1, "disagree": 0}}, "all methods": {"on_each_member's_sign": {"agree": 2, "disagree": 0}, "on_each_pair's_order": {"agree": 1, "disagree": 0}}, "HSE06-D3(BJ) against r²SCAN+rVV10": {"on_each_member's_sign": {"agree": 2, "disagree": 0}, "on_each_pair's_order": {"agree": 1, "disagree": 0}, "mean_difference": 0.125, "mean_absolute_difference_as_percent_of_the_mean_size": 18.7, "mean_absolute_difference_in_changes_between_members_as_percent_of_their_mean_size": 5.0}, "rev-vdW-DF2 against r²SCAN+rVV10": {"on_each_member's_sign": {"agree": 2, "disagree": 0}, "on_each_pair's_order": {"agree": 1, "disagree": 0}, "mean_difference": -0.115, "mean_absolute_difference_as_percent_of_the_mean_size": 17.2, "mean_absolute_difference_in_changes_between_members_as_percent_of_their_mean_size": 5.0}, "ωB97M-V against r²SCAN+rVV10": {"on_each_member's_sign": {"agree": 2, "disagree": 0}, "on_each_pair's_order": {"agree": 1, "disagree": 0}, "mean_difference": 0.17, "mean_absolute_difference_as_percent_of_the_mean_size": 25.4, "mean_absolute_difference_in_changes_between_members_as_percent_of_their_mean_size": 0.0}, "RPBE against r²SCAN+rVV10": {"on_each_member's_sign": {"agree": 2, "disagree": 0}, "on_each_pair's_order": {"agree": 1, "disagree": 0}, "mean_difference": 0.42, "mean_absolute_difference_as_percent_of_the_mean_size": 62.7, "mean_absolute_difference_in_changes_between_members_as_percent_of_their_mean_size": 40.0}}}, {"quantity": "the adsorption energy, in eV", "methods_and_checks": ["Plane-wave PAW DFT on slabs in the DFT code, with no zero-point terms. A learned potential proposed the structures, r²SCAN+rVV10 converged them, and any other method is a single point on those. This sort of step hasn't been checked against measurements. Where 17 of our saddles' energies from the gas were set against experiments, mostly for small molecules on silicon and metals, r²SCAN+rVV10 was off by 0.38 eV on average (70% of their mean size), and too low in 16. On the same structures the error was 0.30 eV (55%) in rev-vdW-DF2, 0.28 eV (51%) in RPBE. RPBE has no dispersion term, so can put a state that dispersion binds, as it does a large adsorbed molecule, far too high. The methods' agreement is therefore also counted without it."], "members": [{"member": "AlMe₂(OiPr) monomer", "note": "Its radical was aimed by rule.", "r²SCAN+rVV10": -0.41, "HSE06-D3(BJ)": -0.37, "rev-vdW-DF2": -0.42, "RPBE": 0.02, "ωB97M-V": -0.36}, {"member": "AlMe₃ monomer", "note": "Its radical was aimed by rule.", "r²SCAN+rVV10": -0.37, "HSE06-D3(BJ)": -0.35, "rev-vdW-DF2": -0.37, "RPBE": 0.01, "ωB97M-V": -0.33}], "agreement": {"margin": 0.03, "all methods but RPBE": {"on_each_member's_sign": {"agree": 2, "disagree": 0}, "on_each_pair's_order": {"agree": 0, "disagree": 0, "too_close_to_tell": 1}}, "all methods": {"on_each_member's_sign": {"agree": 0, "disagree": 0, "too_close_to_tell": 2}, "on_each_pair's_order": {"agree": 0, "disagree": 0, "too_close_to_tell": 1}}, "HSE06-D3(BJ) against r²SCAN+rVV10": {"on_each_member's_sign": {"agree": 2, "disagree": 0}, "on_each_pair's_order": {"agree": 0, "disagree": 0, "too_close_to_tell": 1}, "mean_difference": 0.03, "mean_absolute_difference_as_percent_of_the_mean_size": 7.7, "mean_absolute_difference_in_changes_between_members_as_percent_of_their_mean_size": 50.0}, "rev-vdW-DF2 against r²SCAN+rVV10": {"on_each_member's_sign": {"agree": 2, "disagree": 0}, "on_each_pair's_order": {"agree": 1, "disagree": 0}, "mean_difference": -0.005, "mean_absolute_difference_as_percent_of_the_mean_size": 1.3, "mean_absolute_difference_in_changes_between_members_as_percent_of_their_mean_size": 25.0}, "ωB97M-V against r²SCAN+rVV10": {"on_each_member's_sign": {"agree": 2, "disagree": 0}, "on_each_pair's_order": {"agree": 0, "disagree": 0, "too_close_to_tell": 1}, "mean_difference": 0.045, "mean_absolute_difference_as_percent_of_the_mean_size": 11.5, "mean_absolute_difference_in_changes_between_members_as_percent_of_their_mean_size": 25.0}, "RPBE against r²SCAN+rVV10": {"on_each_member's_sign": {"agree": 0, "disagree": 0, "too_close_to_tell": 2}, "on_each_pair's_order": {"agree": 0, "disagree": 0, "too_close_to_tell": 1}, "mean_difference": 0.405, "mean_absolute_difference_as_percent_of_the_mean_size": 103.8, "mean_absolute_difference_in_changes_between_members_as_percent_of_their_mean_size": 125.0}}}, {"quantity": "the reaction energy, in eV", "methods_and_checks": ["Plane-wave PAW DFT on slabs in the DFT code, with no zero-point terms. A learned potential proposed the structures, r²SCAN+rVV10 converged them, and any other method is a single point on those. This sort of step hasn't been checked against measurements. Where 17 of our saddles' energies from the gas were set against experiments, mostly for small molecules on silicon and metals, r²SCAN+rVV10 was off by 0.38 eV on average (70% of their mean size), and too low in 16. On the same structures the error was 0.30 eV (55%) in rev-vdW-DF2, 0.28 eV (51%) in RPBE. RPBE has no dispersion term, so can put a state that dispersion binds, as it does a large adsorbed molecule, far too high. The methods' agreement is therefore also counted without it."], "members": [{"member": "AlMe₂(OiPr) monomer", "note": "Its radical was aimed by rule.", "r²SCAN+rVV10": -1.24, "HSE06-D3(BJ)": -1.16, "rev-vdW-DF2": -1.2, "RPBE": -1.16, "ωB97M-V": -1.17}, {"member": "AlMe₃ monomer", "note": "Its radical was aimed by rule.", "r²SCAN+rVV10": -1.29, "HSE06-D3(BJ)": -1.21, "rev-vdW-DF2": -1.25, "RPBE": -1.16, "ωB97M-V": -1.21}], "agreement": {"margin": 0.03, "all methods but RPBE": {"on_each_member's_sign": {"agree": 2, "disagree": 0}, "on_each_pair's_order": {"agree": 1, "disagree": 0}}, "all methods": {"on_each_member's_sign": {"agree": 2, "disagree": 0}, "on_each_pair's_order": {"agree": 0, "disagree": 0, "too_close_to_tell": 1}}, "HSE06-D3(BJ) against r²SCAN+rVV10": {"on_each_member's_sign": {"agree": 2, "disagree": 0}, "on_each_pair's_order": {"agree": 1, "disagree": 0}, "mean_difference": 0.08, "mean_absolute_difference_as_percent_of_the_mean_size": 6.3, "mean_absolute_difference_in_changes_between_members_as_percent_of_their_mean_size": 0.0}, "rev-vdW-DF2 against r²SCAN+rVV10": {"on_each_member's_sign": {"agree": 2, "disagree": 0}, "on_each_pair's_order": {"agree": 1, "disagree": 0}, "mean_difference": 0.04, "mean_absolute_difference_as_percent_of_the_mean_size": 3.2, "mean_absolute_difference_in_changes_between_members_as_percent_of_their_mean_size": 0.0}, "ωB97M-V against r²SCAN+rVV10": {"on_each_member's_sign": {"agree": 2, "disagree": 0}, "on_each_pair's_order": {"agree": 1, "disagree": 0}, "mean_difference": 0.075, "mean_absolute_difference_as_percent_of_the_mean_size": 5.9, "mean_absolute_difference_in_changes_between_members_as_percent_of_their_mean_size": 20.0}, "RPBE against r²SCAN+rVV10": {"on_each_member's_sign": {"agree": 2, "disagree": 0}, "on_each_pair's_order": {"agree": 0, "disagree": 0, "too_close_to_tell": 1}, "mean_difference": 0.105, "mean_absolute_difference_as_percent_of_the_mean_size": 8.3, "mean_absolute_difference_in_changes_between_members_as_percent_of_their_mean_size": 100.0}}}]}